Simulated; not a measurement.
{"material": "amorphous Ta₅₄Zr₂₅Al₂₁ oxide", "family": "amorphous high-κ oxides", "design": {"base": "Ta", "second": "Al", "second_percent": 21, "third": "Zr", "third_percent": 25, "fourth": null, "fourth_percent": 0, "nitrogen": 0}, "nominal_atomic_percent": {"Al": 6.64, "O": 68.4, "Ta": 17.06, "Zr": 7.9}, "method": "One cell of this glass, which learned potentials quenched from the melt and DFT then relaxed. One cell's values scatter about the glass's. Springs kept the hot anions from pairing. So fast a quench leaves more disorder than a real glass has, and the composition may really crystallise or unmix. VASP then calculated the cells in r²SCAN+rVV10 at one k-point, without spin. A cell counts as relaxed if no force is over 0.15 eV/Å. A learned potential proposes how the ions follow a strain or a field, and directions in which it slides are pinned. That can leave one cell's modulus a fifth too high. The moduli are Voigt's averages, an upper bound. Neighbours are counted within 1.32 times the cation's usual distance to its three nearest anions, and their means are over the cations. The mean bond length averages each kind of bond's median. The formation energy is from the elements' crystals and molecules, whose runs had their own cutoff and k-meshes, with no correction. The electrons' responses are plain r²SCAN's. The spectrum is of independent electrons on a finer mesh, with the empty bands raised by HSE06's shift. Tauc's line is fitted where α is 30,000 to 200,000 per cm, and no gap is given where it ends well below the cells' lowest transitions. The index is at 633 nm, from ε∞ in a finite field, with that spectrum's dispersion.", "check_against_measurements": {"summary": "Against measurements on dense films and bulk glasses of oxides and oxynitrides, this method's mean error, and its root-mean-square error in a change, were: density 1% low and 5% (45 cases); Young's modulus 18% low and 21% (29 cases); index 1% high and 3% (34 cases); dielectric constant κ 3% low and 37% (76 cases); Tauc gap 13% low and 23% (31 cases, and 1 with no value). Over amorphous materials of all sorts, they were 1% high and 2% for 50 bond lengths, and 1% high and 13% for 53 coordination numbers. No formation energy or thermal conductivity was compared.", "properties": {"density": {"bar": "met", "least_change_taken_as_resolved": "12%"}, "Young's modulus": {"bar": "missed, with an error in a change of 21% (23% among films), against a bar of 11% and 64% for predicting no change", "least_change_taken_as_resolved": "26%"}, "refractive index": {"bar": "missed, with an error in a change of 4.1% among films, against a bar of 3.5% and 19% for predicting no change", "least_change_taken_as_resolved": "7%"}, "dielectric constant κ": {"bar": "missed, with an error in a change of 37% (45% among films), against a bar of 15% and 90% for predicting no change", "least_change_taken_as_resolved": "57%"}, "Tauc gap": {"bar": "missed, with an error in a change of 23%, against a bar of 9% and 39% for predicting no change", "least_change_taken_as_resolved": "26%"}, "mean bond length": {"bar": "missed, with an error in a change of 2.7% among films, against a bar of 2% and 22% for predicting no change", "least_change_taken_as_resolved": "4%"}, "mean coordination number": {"bar": "missed, with an error in a change of 13% (15% among films), against a bar of 10% and 69% for predicting no change", "least_change_taken_as_resolved": "17%"}}}, "atoms_in_the_cell": {"Al": 7, "O": 69, "Ta": 17, "Zr": 8}, "density_g_per_cm3": 6.517, "youngs_modulus_gpa": 120.725, "mean_coordination": 5.594, "mean_bond_length_angstrom": 1.982, "formation_energy_ev_per_atom": -3.207, "static_dielectric_constant": 16.626, "refractive_index": 2.056, "tauc_gap_ev": 4.769, "bulk_modulus_gpa": 87.07, "shear_modulus_gpa": 47.57, "electronic_dielectric_constant": 4.073, "hse06_gap_between_levels_at_gamma_ev": 4.559, "failures": [], "structure_from_the_learned_potential": {"cubic_cell_side_angstrom": 11.005, "positions_angstrom": {"Al": [[6.081, 5.49, 4.788], [2.747, 0.501, 3.628], [1.526, 8.094, 8.951], [9.874, 9.487, 7.528], [10.755, 5.624, 3.433], [6.316, 2.527, 3.108], [3.887, 4.686, 2.563]], "O": [[3.489, 3.86, 8.92], [3.244, 1.777, 4.858], [5.664, 9.32, 8.776], [6.991, 3.997, 4.648], [4.176, 10.497, 3.772], [7.35, 8.19, 10.663], [5.19, 8.19, 3.166], [4.723, 10.565, 6.383], [9.16, 6.708, 0.53], [8.464, 1.942, 10.458], [10.332, 7.105, 4.185], [4.418, 2.261, 10.785], [6.998, 9.576, 4.885], [8.952, 2.497, 7.917], [10.125, 9.572, 4.416], [8.431, 10.063, 8.48], [1.838, 7.13, 5.012], [8.064, 4.454, 0.189], [3.242, 0.883, 1.851], [9.216, 4.96, 2.857], [1.459, 10.424, 4.357], [3.342, 5.869, 1.4], [6.407, 1.388, 7.449], [10.188, 10.919, 6.459], [7.208, 6.748, 4.469], [6.07, 6.474, 1.003], [1.213, 2.638, 8.499], [0.024, 8.157, 8.004], [9.415, 2.109, 5.105], [5.523, 6.186, 9.239], [9.056, 8.093, 6.557], [10.388, 2.991, 1.346], [1.649, 9.03, 10.548], [0.288, 5.416, 7.638], [9.491, 0.508, 3.077], [5.361, 9.729, 0.687], [8.561, 6.143, 8.654], [0.053, 0.009, 8.742], [6.384, 0.664, 9.962], [1.726, 1.016, 10.617], [10.712, 8.646, 1.934], [4.847, 3.373, 6.703], [4.276, 7.999, 5.749], [6.303, 1.203, 1.74], [8.199, 10.381, 0.551], [8.079, 2.668, 2.831], [0.446, 5.813, 1.819], [5.443, 5.777, 6.423], [3.543, 1.189, 7.829], [2.523, 4.468, 5.53], [2.234, 8.31, 2.402], [10.063, 9.152, 10.33], [5.929, 1.602, 4.58], [1.991, 3.454, 10.859], [10.771, 4.778, 10.256], [4.389, 5.61, 4.102], [3.18, 5.928, 7.565], [0.764, 1.884, 5.795], [1.843, 6.613, 9.861], [10.733, 0.499, 0.893], [0.054, 4.139, 4.336], [5.214, 3.642, 2.457], [3.824, 0.017, 9.964], [6.478, 3.858, 8.924], [2.386, 3.627, 2.798], [2.771, 9.024, 8.095], [1.06, 1.529, 3.308], [7.851, 8.479, 2.384], [9.107, 5.115, 5.933]], "Ta": [[4.805, 0.662, 0.745], [2.986, 2.031, 9.525], [9.784, 4.782, 0.799], [8.85, 3.729, 4.397], [1.743, 3.11, 4.596], [10.613, 0.451, 4.528], [4.129, 10.238, 8.241], [9.219, 8.562, 0.905], [7.382, 2.216, 8.908], [9.702, 6.325, 7.242], [6.114, 8.201, 1.598], [5.156, 9.339, 4.781], [0.436, 10.491, 10.49], [4.893, 4.905, 8.025], [4.977, 1.633, 6.14], [3.343, 6.304, 5.681], [7.195, 9.961, 9.816]], "Zr": [[10.715, 1.677, 7.502], [1.482, 4.72, 9.112], [8.737, 1.32, 1.366], [1.905, 7.017, 0.976], [7.218, 6.04, 10.289], [0.858, 8.539, 3.804], [8.472, 8.194, 4.557], [1.29, 2.24, 1.29]]}}, "structure_relaxed_by_dft": {"cubic_cell_side_angstrom": 10.911, "positions_angstrom": {"Al": [[6.025, 5.447, 4.694], [2.763, 0.475, 3.536], [1.531, 8.019, 8.814], [9.762, 9.467, 7.531], [0.079, 5.634, 3.641], [6.346, 2.575, 3.169], [3.844, 4.581, 2.454]], "O": [[3.436, 3.897, 8.788], [3.316, 1.716, 4.792], [5.561, 9.268, 8.694], [6.903, 3.957, 4.531], [4.283, 10.486, 3.546], [7.242, 8.1, 10.604], [5.097, 8.033, 3.128], [4.613, 10.478, 6.261], [9.015, 6.614, 0.572], [8.485, 1.85, 10.315], [10.204, 7.051, 4.315], [4.429, 2.32, 10.691], [6.816, 9.433, 4.896], [8.794, 2.587, 7.804], [10.084, 9.469, 4.388], [8.305, 10.023, 8.457], [1.663, 6.469, 4.418], [8.04, 4.307, 0.319], [3.161, 0.921, 1.767], [9.351, 4.956, 2.972], [1.525, 10.278, 4.309], [3.362, 5.814, 1.319], [6.308, 1.286, 7.519], [10.013, 10.839, 6.386], [7.168, 6.671, 4.377], [6.041, 6.31, 1.02], [1.138, 2.635, 8.408], [0.02, 8.081, 7.866], [9.416, 2.107, 5.151], [5.472, 6.219, 9.123], [8.866, 8.102, 6.571], [10.329, 2.935, 1.369], [1.652, 8.963, 10.407], [0.262, 5.393, 7.536], [9.4, 0.519, 3.087], [5.329, 9.675, 0.688], [8.523, 6.123, 8.66], [10.841, 10.888, 8.622], [6.295, 0.697, 10.025], [1.64, 1.016, 10.419], [10.594, 8.552, 1.963], [5.015, 3.409, 6.673], [3.685, 8.033, 5.415], [6.367, 1.206, 1.771], [8.16, 10.279, 0.56], [8.1, 2.709, 2.843], [0.503, 5.83, 1.892], [5.277, 5.888, 6.246], [3.508, 1.264, 7.717], [2.642, 4.267, 5.622], [2.242, 8.33, 2.3], [9.984, 8.98, 10.212], [6.011, 1.558, 4.599], [2.015, 3.409, 10.771], [10.731, 4.806, 10.294], [4.361, 5.495, 3.974], [3.113, 6.001, 7.418], [0.859, 1.734, 5.78], [1.859, 6.565, 9.737], [10.687, 0.432, 0.945], [0.119, 4.065, 4.491], [5.112, 3.46, 2.395], [3.783, 0.108, 9.873], [6.451, 3.932, 8.971], [2.331, 3.606, 2.791], [2.701, 9.011, 7.956], [1.083, 1.477, 3.299], [7.731, 8.417, 2.38], [8.927, 5.08, 5.944]], "Ta": [[4.852, 0.723, 0.761], [2.981, 2.054, 9.452], [9.74, 4.768, 0.958], [8.844, 3.749, 4.432], [1.777, 3.015, 4.604], [10.562, 0.42, 4.509], [4.058, 10.217, 8.139], [9.11, 8.48, 0.9], [7.307, 2.243, 8.883], [9.589, 6.348, 7.199], [6.032, 8.067, 1.559], [4.988, 9.254, 4.675], [0.406, 10.386, 10.378], [4.79, 4.983, 7.914], [4.985, 1.647, 6.103], [3.248, 6.165, 5.483], [7.068, 9.879, 9.783]], "Zr": [[10.546, 1.701, 7.4], [1.393, 4.671, 9.037], [8.679, 1.336, 1.384], [1.912, 6.965, 0.924], [7.149, 5.837, 10.229], [0.873, 8.422, 3.727], [8.386, 8.146, 4.538], [1.299, 2.159, 1.272]]}}, "run_times": ["melt and quench on the learned potential PET-MAD-S 1.6 (with VASP's single points, to correct its pressure), 6 runs (101 to 102 atoms): 6,831 to 8,624 s each on 4 vCPUs (AMD EPYC).", "r²SCAN+rVV10 relaxation in VASP, 6 runs (101 to 102 atoms): 397 to 1,309 s each on 16 vCPUs (AMD EPYC).", "r²SCAN response to a field in VASP, 4 runs (101 to 102 atoms): 1,079 to 2,416 s each on 16 vCPUs (AMD EPYC, Intel Xeon).", "r²SCAN+rVV10 force constants in VASP, 4 runs (101 to 102 atoms): 543 to 747 s each on 16 vCPUs (AMD EPYC, Intel Xeon).", "r²SCAN+rVV10 elastic constants in VASP, 6 runs (101 to 102 atoms): 954 to 1,120 s each on 16 vCPUs (AMD EPYC, Intel Xeon).", "HSE06 levels in VASP, 4 runs (101 to 102 atoms): 159 to 285 s each on 16 vCPUs (AMD EPYC, Intel Xeon).", "r²SCAN optical spectrum in VASP, 4 runs (101 to 102 atoms): 547 to 1,355 s each on 16 vCPUs (AMD EPYC, Intel Xeon)."]}